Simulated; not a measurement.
{"formula": "C16H12MnN2O4", "space_group": "P-1", "property": "dielectric response", "method": {"name": "r²SCAN+rVV10 finite displacements for the vibrations and the Born charges, by forces and Berry phases, and HSE06 perturbation theory for the electronic permittivity, at 0 K, in its magnetic order", "program": "dft", "known_error": "In our tests of this method on magnetic insulators in which HSE06 gave a value, most of them with a U, the electronic permittivity was typically 5% from the measured one (12 crystals, whose mean errors reached 10%), and the static one typically 7% (15, many measured at room temperature, whose mean errors reached 21%), but no tested crystal was molecular or hydrogen-bonded or was made of layers or chains."}, "notes": ["Perturbation theory here doesn't take r²SCAN with spin, so the electronic permittivity is HSE06's, on the same structure.", "Harmonic stretches of bonds to H lie several per cent above the real ones.", "Any group that turns in the real crystal, and would add to the static permittivity, is held here in one orientation.", "The indices and the reflectance, at normal incidence, hold well below the gap and above the vibrations, and the polarisability is by Clausius and Mossotti's relation. A single permittivity is a mean over directions, and the single index and the reflectance follow from the mean electronic permittivity. The principal indices are listed lowest first, and the birefringence is their spread.", "Tensors have x along a and y in the plane of a and b, and a Born tensor is that of the atom at its site's listed position, with a row for each direction of the field. An element's sites are numbered in the structure's order.", "The listed frequencies are harmonic, at Γ and transverse, with each degenerate set given once. Stability away from Γ wasn't calculated.", "The remaining notes are on the crystal's structure and ground state.", "Without a U, the gap in r²SCAN+rVV10 of a compound with moments on an open d shell can be several times too narrow.", "r²SCAN+rVV10 can choose the wrong magnetic order, or give one to a crystal that really has none."], "caution": "Some of these results are doubtful; see the notes after them.", "structure": {"cell": {"a": 4.914, "b": 7.838, "c": 9.495, "alpha": 69.05, "beta": 79.76, "gamma": 74.23}, "sites": [["N", "2i", 0.0412, 0.8127, 0.8503], ["H", "2i", 0.0746, 0.5218, 0.5915], ["H", "2i", 0.136, 0.7397, 0.3512], ["H", "2i", 0.2514, 0.5176, 0.1716], ["H", "2i", 0.2754, 0.3137, 0.0172], ["H", "2i", 0.3557, 0.9262, 0.7035], ["H", "2i", 0.3944, 0.1827, 0.5214], ["Mn", "1a", 0, 0, 0], ["C", "2i", 0.059, 0.607, 0.6619], ["C", "2i", 0.1216, 0.415, 0.2068], ["C", "2i", 0.1286, 0.3068, 0.1175], ["C", "2i", 0.2203, 0.8297, 0.7248], ["C", "2i", 0.2317, 0.7355, 0.623], ["C", "2i", 0.3385, 0.7696, 0.3529], ["C", "2i", 0.4111, 0.7751, 0.4806], ["C", "2i", 0.5027, 0.8167, 0.2027], ["O", "2i", 0.2487, 0.1601, 0.8092], ["O", "2i", 0.3783, 0.8282, 0.0924]], "relaxed_in": "r²SCAN+rVV10", "starting_structure": "a measured one from the Crystallography Open Database"}, "values": {"static_permittivity": 4.34, "electronic_permittivity": 3.18, "ionic_permittivity": 1.16, "refractive_index": 1.78, "principal_refractive_indices": [1.533, 1.768, 2.015], "birefringence": 0.483, "reflectance_below_the_gap": 0.079, "electronic_polarisability_Å3_per_formula_unit": 32.9, "static_permittivity_tensor": [[4.31, 0.48, -0.44], [0.48, 3.77, 0.59], [-0.44, 0.59, 4.92]], "electronic_permittivity_tensor": [[3.01, 0.25, -0.3], [0.25, 2.64, 0.41], [-0.3, 0.41, 3.89]], "born_charges_e": [{"site": "N", "mean": -0.65, "tensor": [[-0.46, -0.12, -0.04], [-0.05, -0.76, -0.28], [-0.03, -0.21, -0.73]]}, {"site": "H1", "mean": 0.08, "tensor": [[0.15, -0.07, 0.01], [-0.01, 0.04, -0.11], [0.01, -0.12, 0.04]]}, {"site": "H2", "mean": 0.11, "tensor": [[0.06, -0.05, 0.12], [-0.04, 0.22, -0.03], [0.15, 0.05, 0.06]]}, {"site": "H3", "mean": 0.15, "tensor": [[0.11, -0.03, 0.04], [0, 0.18, 0], [0.09, -0.03, 0.15]]}, {"site": "H4", "mean": 0.2, "tensor": [[0.15, -0.12, -0.03], [-0.14, 0.24, 0.14], [-0.06, 0.13, 0.22]]}, {"site": "H5", "mean": 0.11, "tensor": [[0.03, -0.01, 0.08], [0, 0.21, 0.02], [0.05, 0.06, 0.08]]}, {"site": "H6", "mean": 0.06, "tensor": [[-0.07, -0.1, 0.03], [-0.08, 0.17, -0.05], [0.04, -0.02, 0.08]]}, {"site": "Mn", "mean": 2.66, "tensor": [[2.67, 0.05, -0.32], [0.1, 2.34, 0.37], [0.11, 0.01, 2.95]]}, {"site": "C1", "mean": 0.15, "tensor": [[0.18, 0.13, -0.18], [0.06, 0.2, 0.1], [-0.31, 0.11, 0.06]]}, {"site": "C2", "mean": -0.25, "tensor": [[-0.11, 0.24, 0.19], [0.02, -0.11, -0.13], [-0.02, -0.34, -0.53]]}, {"site": "C3", "mean": 0.16, "tensor": [[0.07, -0.09, -0.16], [0.2, 0.18, -0.05], [0.14, 0.27, 0.22]]}, {"site": "C4", "mean": 0.2, "tensor": [[0.28, 0.3, 0.13], [-0.02, 0.23, 0.31], [0, -0.11, 0.09]]}, {"site": "C5", "mean": -0.15, "tensor": [[-0.39, -0.27, -0.17], [-0.1, -0.29, -0.19], [0.16, 0, 0.24]]}, {"site": "C6", "mean": -0.4, "tensor": [[-0.08, 0.17, 0.41], [0.06, -0.26, -0.19], [0.1, -0.26, -0.86]]}, {"site": "C7", "mean": 0.14, "tensor": [[0.21, 0.01, -0.2], [0.09, -0.1, 0.21], [-0.21, 0.23, 0.29]]}, {"site": "C8", "mean": 2.01, "tensor": [[2.91, 0.44, 0.26], [0.18, 0.42, 0.55], [0, 0.39, 2.71]]}, {"site": "O1", "mean": -1.64, "tensor": [[-2.67, -0.47, 0.48], [-0.13, -0.82, -0.07], [0.17, 0.03, -1.42]]}, {"site": "O2", "mean": -1.61, "tensor": [[-1.71, 0.02, -0.81], [-0.09, -0.94, -0.4], [-0.36, -0.19, -2.18]]}], "infrared_active_frequencies_cm-1": [105, 111, 125, 133, 146, 168, 180, 200, 206, 289, 300, 315, 370, 414, 490, 561, 605, 652, 720, 730, 749, 836, 875, 908, 950, 970, 996, 1014, 1015, 1048, 1075, 1143, 1214, 1233, 1282, 1305, 1313, 1358, 1378, 1449, 1509, 1551, 1598, 1620, 1661, 3124, 3145, 3166, 3186, 3195, 3199], "permittivity_that_each_adds": [0.04, 0.02, 0.11, 0.02, 0.03, 0.18, 0.21, 0.07, 0.04, 0.05, 0.12, 0.05, 0.0, 0.01, 0.0, 0.01, 0.01, 0.01, 0.02, 0.01, 0.0, 0.01, 0.0, 0.0, 0.0, 0.0, 0.0, 0.0, 0.01, 0.0, 0.0, 0.0, 0.0, 0.0, 0.0, 0.0, 0.0, 0.0, 0.04, 0.01, 0.0, 0.06, 0.0, 0.0, 0.0, 0.0, 0.0, 0.0, 0.0, 0.0, 0.0], "other_optical_frequencies_cm-1": [83, 97, 108, 118, 141, 147, 173, 180, 197, 250, 283, 311, 378, 416, 495, 561, 604, 652, 722, 731, 746, 831, 873, 905, 949, 968, 998, 1015, 1026, 1052, 1073, 1133, 1214, 1239, 1280, 1306, 1316, 1354, 1388, 1452, 1506, 1537, 1599, 1622, 1661, 3126, 3145, 3165, 3188, 3195, 3201], "highest_polar_longitudinal_frequency_cm-1": 3201}, "ground_state": {"method": "r²SCAN+rVV10", "program": "dft", "energy_above_hull_meV_per_atom": 219, "magnetic_order": "antiferromagnetic"}, "notes_on_the_results": {"notes": ["Light that passes straight through the layers has indices of 1.711 and 2.011, which differ by 0.300.", "For a field straight across the layers the static permittivity is 3.53. Of the 1.16 that the ions add to the mean permittivity, 0.21 comes from the vibration at 180 cm⁻¹ (kinetic energy 63% Mn and 20% C), 0.18 from that at 168 cm⁻¹ (51% Mn, 20% O and 20% C) and 0.12 from that at 300 cm⁻¹ (51% O and 37% Mn). The lowest vibration that adds 0.1 or more is at 125 cm⁻¹ (46% C, 24% O and 14% Mn), and adds 0.11. The polar vibrations' mean frequency, weighted by what each adds and taken over inverse squares, is 195 cm⁻¹. That leaves out those under 111 cm⁻¹, which together add only 0.04.", "The lowest optical vibration's kinetic energy is 75% C and 10% O, and the highest one's 91% H.", "Where the gap without exact exchange is narrow or closed, as it is here, HSE06's electronic permittivity can be far off.", "The structure's symmetry forbids piezoelectricity.", "For comparison, the crystal was relaxed again and calculated wholly in PBEsol, with a U of 3.9 eV on Mn, without dispersion forces. Its volume there is 7.7% larger. Its gap on the k-mesh is then 1.99 eV. That gives a mean electronic permittivity of 3.20 and a static one of 4.50, with the lowest vibration at 67 cm⁻¹. That relaxation, and any run in PBEsol with phonons or Berry phases, count in this record's times, but not in its values.", "The remaining notes are on the crystal's structure and ground state.", "Its volume ends 5% smaller than in the measured structure from which it began. The calculation leaves out thermal and zero-point expansion."]}, "run_times": {"this_property": ["r²SCAN+rVV10 finite-difference Γ-point phonons with their ground state (70 atoms, 36 k-points, spin-polarised): 66 min on 16 vCPUs (AMD EPYC).", "r²SCAN+rVV10 single point with Berry-phase polarisation, 106 runs (70 atoms, 80 k-points, spin-polarised): 36 s to 2.5 min each on 16 vCPUs (AMD EPYC), summing to 3.4 h.", "HSE06 single point (70 atoms, 18 k-points, spin-polarised): 78 s on 16 vCPUs (AMD EPYC).", "HSE06 DFPT permittivity and Born charges with their ground state (70 atoms, 18 k-points, further k-points of its own for the field's response, spin-polarised): 14 min on 32 vCPUs (AMD EPYC).", "PBEsol+U single point (70 atoms, 18 k-points, spin-polarised): 15 s on 16 vCPUs (AMD EPYC).", "PBEsol+U relaxation, 3 runs (70 atoms, spin-polarised): from 20 s (18 k-points, 2 steps) to 65 s (18 k-points, 17 steps) on 16 vCPUs (AMD EPYC), summing to 2.2 min.", "PBEsol+U single point with band energies, 3 runs (70 atoms, 72 k-points, spin-polarised): from 56 s (bands at 30 k-points) to 80 s (bands at 70 k-points) on 16 vCPUs (AMD EPYC), summing to 3.6 min.", "PBEsol+U DFPT Γ-point phonons, permittivity and Born charges with their ground state (70 atoms, 36 k-points, further k-points of its own for the field's response, spin-polarised): 36 min on 16 vCPUs (AMD EPYC).", "Together these used 90 vCPU-hours."]}}